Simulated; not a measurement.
{"formula": "Cs2USb2S6", "space_group": "C2/m", "property": "band gap", "method": {"name": "HSE06, without phonons or spin–orbit coupling, but for the values that name the coupling", "program": "dft", "known_error": "In our three tests on gaps that end in an empty f level, HSE06 without spin–orbit coupling lay 0 to 1.1 eV above the measured optical gap."}, "notes": ["The change that spin–orbit coupling makes to the gap is from HSE06 made self-consistent with it.", "Coordinates of k are in the reciprocal axes of the conventional cell."], "values": {"band_gap_eV": 1.69, "gap_type": "indirect", "valence_top_at": "zone-boundary point k = (0.5, 0.5, 0)", "conduction_bottom_at": "zone-boundary point k = (0.5, 0.5, −0.5)", "least_direct_gap_eV": 1.88, "least_direct_gap_at": "zone-boundary point k = (0.5, 0.5, 0)", "band_gap_with_spin_orbit_eV": 1.49, "least_direct_gap_with_spin_orbit_eV": 1.63}, "structure": {"cell": {"a": 15.414, "b": 7.14, "c": 7.533, "beta": 117.29}, "sites": [["Cs", "4i", 0.2424, 0, 0.7738], ["U", "2a", 0, 0, 0], ["Sb", "4i", 0.4558, 0, 0.6317], ["S", "4i", 0.1658, 0, 0.2611], ["S", "8j", 0.065, 0.2541, 0.8323]], "relaxed_in": "r²SCAN+rVV10", "starting_structure": "a calculated one from the Alexandria database"}, "ground_state": {"method": "r²SCAN+rVV10", "program": "dft", "energy_above_hull_meV_per_atom": 138, "band_gap_eV": 0.84, "band_gap_with_spin_orbit_eV": 0.67, "magnetic_order": "none"}, "notes_on_the_results": {"notes": ["The coupling changes the ground state's gap by at most a third, and on average narrows its direct gaps by under a third of the least one, so the bands are taken not to be inverted by it."]}, "run_times": {"this_property": ["HSE06 single point with band energies, 3 runs (11 atoms): from 65 s (16 k-points, bands at 5 k-points) to 3.5 min (48 k-points, bands at 5 k-points) on 16 vCPUs, summing to 6.8 min.", "HSE06+SOC single point with band energies (11 atoms, 3×3×3 k-mesh, bands at 2 k-points): 7.9 min on 32 vCPUs (Intel Xeon).", "Together these used 6.0 vCPU-hours."]}}